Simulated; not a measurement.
{"formula": "NbS2Br2", "space_group": "C2/m", "property": "spin–orbit splittings at the band edges", "method": {"name": "r²SCAN with spin–orbit coupling", "program": "dft", "known_error": "In our tests on 11 semiconductors with no atom heavier than tellurium, r²SCAN's split-off energies were typically 5% under the measured ones (in Carrier and Wei, arXiv:cond-mat/0403409), while its gaps are usually too narrow, and its spin splittings have had only one test against measurement (Sakano et al., arXiv:1205.3005)."}, "notes": ["The bands, and so the gap, were made self-consistent with spin–orbit coupling, with no atom moved.", "The crystal has an inversion, which with time reversal keeps every level twofold, so no band's spins are split.", "Coordinates of k are in the reciprocal axes of the conventional cell.", "The remaining notes are on the crystal's structure and ground state.", "The gap in r²SCAN+rVV10 is typically 20 to 30% too narrow, by our tests."], "values": {"r²SCAN_gap_without_the_coupling_eV": 1.62, "r²SCAN_gap_with_the_coupling_eV": 1.62, "valence_top_at": "near k = (0, 0.68, 0.5)", "conduction_bottom_at": "zone-boundary point k = (0, 1, 0.5)", "valence_spin_splitting_meV": 0, "valence_spin_splitting_coefficient_α_eV_Å": 0, "conduction_spin_splitting_meV": 0, "conduction_spin_splitting_coefficient_α_eV_Å": 0}, "structure": {"cell": {"a": 6.593, "b": 11.357, "c": 6.918, "beta": 110.16}, "sites": [["Nb", "4g", 0, 0.1256, 0], ["S", "4i", 0.1419, 0, 0.3131], ["S", "4i", 0.3261, 0, 0.1338], ["Br", "8j", 0.2302, 0.2036, 0.7635]], "relaxed_in": "r²SCAN+rVV10", "starting_structure": "a calculated one from the Materials Project"}, "ground_state": {"method": "r²SCAN+rVV10", "program": "dft", "energy_above_hull_meV_per_atom": 0, "magnetic_order": "none"}, "notes_on_the_results": {"notes": ["Without the coupling, neither edge is a threefold level that lies clear of the other bands, so no split-off energy is given."]}, "run_times": {"this_property": ["r²SCAN single point, 2 runs (10 atoms): 6 s (36 k-points) and 13 s (180 k-points) on 4 vCPUs (AMD EPYC).", "r²SCAN single point with band energies (10 atoms, 36 k-points, bands at 98 k-points): 8 s on 16 vCPUs (AMD EPYC).", "r²SCAN single point with band energies, 2 runs (10 atoms, 36 k-points): 9 s (bands at 32 k-points) and 10 s (bands at 37 k-points) on 4 vCPUs (AMD EPYC).", "r²SCAN+SOC single point with band energies (10 atoms, 36 k-points, with a search for the band edges over many further k-points): 12 s on 16 vCPUs (AMD EPYC).", "Together these used 7.9 vCPU-minutes."]}}